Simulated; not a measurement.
{"formula": "Sr2Sc2Sb2S", "space_group": "I4/mmm", "property": "optical response and colour of a metal", "method": {"name": "r²SCAN+rVV10", "program": "dft", "known_error": "In our tests on 21 metals, its reflectance near 633 nm missed the measured one by 4 percentage points in the median, but by 19 to 28 in copper, TiN and AuAl₂, and in an earlier test by 38 in VN."}, "notes": ["The spectrum is that of independent particles, without local fields or spin–orbit coupling. The free electrons' damping isn't calculated, but taken as 0.1 eV. The transitions between bands are smeared by 0.1 eV, and their lifetimes, which would smooth peaks and dips, are left out.", "A reflectance is a flat surface's at normal incidence, and the colour is that of its mirror reflection in daylight. They and ε are means over polarisations. The film is free-standing and has that mean ε, and the sunlight is AM1.5G. The sphere is far smaller than the wavelength, and a value for a range is a mean over photon energy.", "These are the figures of the magnetic order that is given, and can change much with that order. The plasma energy and colour can be far off if the moments are false.", "The lowest plasmon is taken as the first energy at which ε₁ rises through zero with an ε₂ under 2, or under 5 if that zero is sharp. The strongest peak of energy loss can lie far higher. Over 8 eV ε₁ often grazes zero, so the plasmon can be many eV wide, and another zero could have counted. Its energy hasn't been tested against measurement."], "caution": "The crystal's structure or ground state is in some doubt; see the notes after the results.", "structure": {"cell": {"a": 4.851, "c": 16.807}, "sites": [["Sr", "4e", 0, 0, 0.1736], ["Sc", "4c", 0, 0.5, 0], ["Sb", "4e", 0, 0, 0.376], ["S", "2a", 0, 0, 0]], "relaxed_in": "r²SCAN+rVV10", "starting_structure": "a calculated one from the Alexandria database"}, "values": {"unscreened_plasma_energy_of_free_electrons_eV": 2.3, "least_unscreened_plasma_energy_over_polarisations_eV": 1.38, "polarisation_of_plasmon_and_onset": "across c", "lowest_plasmon_eV": 13.37, "interband_onset_eV": null, "reflectance_percent": {"450 nm": 38, "550 nm": 34, "633 nm": 33, "650 nm": 32}, "permittivity_at_633_nm": {"ε1": 9.8, "ε2": 6.6}, "interband_ε2": {"0.5 eV": 22, "0.75 eV": 10, "1 eV": 5.8, "1.25 eV": 3.6, "1.5 eV": 3.4, "2 eV": 7.1, "3 eV": 8.9, "5 eV": 6.2}, "colour_CIELAB": {"L*": 65, "a*": 0, "b*": -3, "C*": 3}, "sunlight_absorbed_by_an_opaque_piece_percent": 65, "daylight_through_a_10_nm_film_percent": 44, "width_of_hyperbolic_range_eV": 0.0, "absorption_of_a_small_sphere_in_water_um2_per_um3": {"400 to 700 nm": 12, "700 to 1350 nm": 8.3}, "mean_interband_ε2_from_800_to_2500_nm": 7.4}, "ground_state": {"method": "r²SCAN+rVV10", "program": "dft", "energy_above_hull_meV_per_atom": 96, "magnetic_order": "ferromagnetic"}, "notes_on_the_results": {"notes": ["The free electrons' plasma energy is 2.30 eV (2.6 across c and 1.4 along c). The plasmon is given for light polarised across c, where the crystal conducts best. That polarisation's ε₁ first rises through zero at 1.24 eV, but with an ε₂ of 5.2 that is too damped to count as a plasmon. The lowest zero that is sharp, or has little loss, is the plasmon at 13.37 eV.", "Up to 8 eV, the mean ε₂ of the transitions between bands has a local peak of 11 at 2.7 eV. For light polarised across c, the ε₂ of the transitions between bands is already over 1 at 0.3 eV, the lowest energy that is looked at, so no onset is given. A clear window, in which it stays under 1 just above the plasmon, is looked for only where the plasmon lies under 5 eV.", "Between 0.5 and 5 eV, a small sphere of it in water absorbs with its most prominent peak at 1.20 eV, where its cross-section for each volume is 13 μm² per μm³ and ε is −0.78 + 5.9i for the polarisation that absorbs most. By 5 eV that cross-section has risen further, to 71. The sphere's plasmon needs ε₁ near −3.5 and a small ε₂.", "From 0.65 eV to 1.24 eV, ε₁ is negative for one polarisation and positive for another, and that is the widest of several such stretches. But to count as hyperbolic it has to be larger in size than ε₂ in both, and no such range is 0.05 eV wide. Within that stretch it comes nearest at 0.88 eV, where ε is −7.0 + 9.6i across c and 2.6 + 3.6i along c.", "The remaining notes are on the crystal's structure and ground state.", "DFT often gives a metal weak moments that the real one lacks, so this one's may not be real."]}, "run_times": {"this_property": ["r²SCAN+rVV10 single point with independent-particle optics (7 atoms, 400 k-points, 200-point k-mesh for the optics, 117 bands, k·p interpolation between the k-points, spin-polarised): 86 s on 4 vCPUs (AMD EPYC)."]}}